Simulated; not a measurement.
{"formula": "CaSn2Te3", "space_group": "P-3m1", "property": "effective masses", "method": {"name": "r²SCAN+rVV10 without spin–orbit coupling or phonons, as the bare bands' conductivity masses, averaged over each edge's carriers at 300 K", "program": "The DFT code and BoltzTraP2 26.3.1", "known_error": "In our tests against HSE06 with spin–orbit coupling, r²SCAN's mean masses were 8% off for the electrons of 12 semiconductors and 13% off for the holes of nine, which were mostly too light."}, "notes": ["A carrier's mass is the harmonic mean over directions.", "The distance to the next band is the least at one k-point, among the states within 0.1 eV of the edge.", "Spin–orbit coupling on its heavy atoms can change the masses markedly.", "The remaining notes are on the crystal's structure and ground state.", "Without spin–orbit coupling, a narrow gap in r²SCAN+rVV10 of a compound of Sb, Te, Hg or Tl can be too wide as well as too narrow.", "With spin–orbit coupling a gap in r²SCAN+rVV10 is usually too narrow, so it needn't be nearer the real one than the gap without."], "structure": {"cell": {"a": 4.492, "c": 11.07}, "sites": [["Ca", "1a", 0, 0, 0], ["Sn", "2d", "1/3", "2/3", 0.3353], ["Te", "1b", 0, 0, 0.5], ["Te", "2d", "1/3", "2/3", 0.8336]], "relaxed_in": "r²SCAN+rVV10", "starting_structure": "a calculated one from the Open Quantum Materials Database"}, "values": {"electron_mass_mₑ": 0.28, "electron_masses_by_direction_mₑ": {"in the ab plane": 0.21, "along c": 0.85}, "electron_density_of_states_mass_mₑ": 0.3, "effective_density_of_conduction_states_at_300_K_per_cm3": 4.1e+18, "conduction_bottom_at": "Γ", "distance_to_the_next_conduction_band_eV": 0.14, "hole_mass_mₑ": 0.14, "hole_masses_by_direction_mₑ": {"in the ab plane": 0.11, "along c": 0.39}, "hole_density_of_states_mass_mₑ": 0.15, "effective_density_of_valence_states_at_300_K_per_cm3": 1.5e+18, "valence_top_at": "Γ", "distance_to_the_next_valence_band_eV": 1.34}, "ground_state": {"method": "r²SCAN+rVV10", "program": "dft", "energy_above_hull_meV_per_atom": 41, "magnetic_order": "none"}, "notes_on_the_results": {"notes": ["The remaining notes are on the crystal's structure and ground state.", "Another structure of this formula, one from Alexandria in space group Immm, lies 12 meV per atom below the crystal."]}, "run_times": {"this_property": ["r²SCAN+rVV10 single point with band energies (6 atoms, 144 k-points, bands at 31 k-points): 8 s on 4 vCPUs (AMD EPYC).", "r²SCAN+rVV10 single point with band energies, 5 runs (6 atoms, 144 k-points): from 8 s (bands at 125 k-points) to 11 s (bands at 320 k-points) on 16 vCPUs (AMD EPYC), summing to 48 s.", "BoltzTraP2, band interpolation and Boltzmann transport (6 atoms, 4 bands, 642 irreducible k-points): 18 s on 4 vCPUs (AMD EPYC).", "Together these used 15 vCPU-minutes."]}}